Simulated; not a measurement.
{"film": "amorphous In–Ga–Zn oxide (In:Ga:Zn = 1:4:1)", "defect": "one added H", "method": "Plane-wave PAW DFT in VASP 6.6.1, with the potentials In_d, Ga_d_GW, Zn, O and H, at 450 eV, in a periodic amorphous cell of about 72 metal atoms, made self-consistent at the one k-point (¼, ¼, ¼). Each run begins with a rough one in PBEsol, which in a charged cell gives a BRMIX warning, as it starts from neutral atoms. Every run is a single point at a structure that r²SCAN relaxed in our DFT code, in a cell that a learned potential had quenched. A defect's structure is a minimum from a search about one site. It needn't be the lowest there, nor its charge the stable one. The cell has one defect for about 100 O, and a uniform background cancels any charge. Its O are matched to the perfect film's by the least movement, which also names any vacant site, and a distance from the defect is from the nearest of that site and its H. r²SCAN and LAK are meta-GGAs, and HSE06 is a screened hybrid. A quadrupole coupling, as NMR sees it, is C_Q = eQV_zz/h, where V_zz is the largest principal value in size of the electric field gradient at the nucleus, with the atoms at rest and no spin. η is that tensor's asymmetry, from 0 to 1, and near 1 the sign of C_Q means little. Q is 2.85783 for ²H, −25.58 for ¹⁷O, 772 for ¹¹⁵In, 107 for ⁷¹Ga and 122 for ⁶⁷Zn, in mb (Pyykkö, Mol. Phys. 116, 1328, 2018), the last good to 8%. The cores are frozen, so their polarisation is left out. The atoms described are any H, any hydroxyl's O, the nearest metal to any H on metal and, where electrons are trapped, the nearby metal or pair of metals whose spheres gain most s electrons in r²SCAN. Beside an H, those must also match the metals that hold the electrons in our DFT code. If that leaves no O or no metal, the most changed one is added, which is that within 4 Å whose 1s level the defect moves most, up or down. In, Ga and Zn count as bonded to O within 2.65, 2.35 and 2.5 Å, and to H within 2.45, 2.2 and 2.25, and H to O within 1.3.", "film's_making": "The film is modelled by 8 cubic, periodic and stoichiometric cells of 174 atoms, with no surface and no hydrogen of their own. A learned potential cooled each from a melt, at 10 K/ps from 1,900 to 700 K, at no pressure. r²SCAN relaxed the cells to zero pressure, though a cube keeps a shear stress of about 1 GPa, and aged them: it put a vacancy (neutral, and +2) or a proton at each O, or a hydride beside each metal atom, relaxed, undid that and relaxed again, and kept any form that was over 0.04 eV lower with no O–O or metal–metal bond. A wider search can still find lower ones. A sputtered or ALD film isn't made so, and its structure may differ.", "known_errors": "Against PySCF's r²SCAN with all electrons in 11 small molecules, the gradients at In, Ga and Zn were on average 10 to 12% too small with the usual potentials, and 2 to 4% with semicore ones, which free the next s and p shells. With either they were about 4% too small at O, and 3% too large at H. In four cells of amorphous InGaZnO₄, semicore potentials raised In's by 10%, Ga's by 9% and Zn's by 4%. No value here is corrected for that. In five defects' cells with the usual potentials, a cutoff of 600 eV or four k-points moved an element's in r²SCAN by under 1% on average. No larger cell was tried, and no second code has repeated a film.", "lab_check": "Against seven measured couplings of Zn, Ga and O in crystalline oxides and hydroxides, r²SCAN's median miss was 20%, which misses our bar of 15%, LAK's 20% and HSE06's 18%. r²SCAN's were 20 to 26% too small at three Ga, 43% at the one Zn, and up to 17% too large at three O. With semicore potentials, which we tried afterwards, its median miss was 18%. We found none at In or H, or in a film.", "series": "Quadrupole couplings: added H atoms in amorphous In–Ga–Zn oxide (In:Ga:Zn = 1:4:1)", "cell": {"name": "cell 8, site 82", "atoms_with_no_defect": "In12 Ga48 Zn12 O102", "side_Å": 12.8, "film's_density_g/cm³": 5.53}, "charge": "−1", "hydrogen_is": "H on metal", "atoms_within_4_Å_of_the_defect_or_described_below,_by_their_numbers_in_this_cell,_xyz_in_Å": "H 174: 0.00 0.00 0.00; Ga 40: 1.04 -0.37 -1.20; Zn 62: -1.40 1.13 0.11; O 167: 1.68 1.46 -0.73; O 84: 0.50 -2.17 -0.96; O 136: -0.45 -1.65 1.79; O 92: -1.06 1.18 2.06; O 125: -2.28 0.15 -1.28; Ga 33: 1.32 -1.36 2.12; O 133: 1.58 0.55 2.32; Ga 47: 1.98 1.82 1.02; O 146: 0.28 0.23 -2.87; Ga 26: -0.72 -2.87 0.37; O 165: -0.90 2.89 -0.63; Ga 57: -1.52 -0.08 -2.91; O 153: 2.81 -0.81 -1.52; Ga 22: -2.00 -0.31 2.78; O 82: 2.80 -1.74 1.11; O 110: -2.13 -2.88 -0.87; O 85: -3.34 -0.73 1.42; Ga 55: 0.38 1.16 3.61; Ga 20: 1.78 2.74 -1.99; In 9: -3.61 -1.35 -0.60; O 119: 1.13 3.37 1.63", "about_this_form": ["This form came from a search for H on metal, which usually isn't the lowest at this charge: in r²SCAN a hydroxyl beside a metal–metal bond is often lower."], "nuclei": [{"nucleus": "²H of atom 174", "is": "an H on metal", "neighbours_(and_how_many_O_each_metal_has)": "Ga at 1.63 Å (4 O), Zn at 1.80 Å (3 O); nearest O at 2.34 and 2.42 Å", "C_Q_MHz": {"r²SCAN": 0.07, "LAK": 0.073, "HSE06": 0.073}, "η": {"r²SCAN": 0.18, "LAK": 0.18, "HSE06": 0.19}}, {"nucleus": "¹⁷O of atom 167", "is": "the most changed O within 4 Å", "neighbours_(and_how_many_O_each_metal_has)": "Ga at 1.80 Å (4 O), Ga at 1.81 Å (4 O), Ga at 2.00 Å (4 O)", "from_the_defect_Å": 2.34, "in_the_perfect_film": "Ga at 1.84 Å (4 O), Ga at 1.89 Å (4 O), Ga at 1.90 Å (4 O)", "moved_from_there_Å": 0.5, "in_the_perfect_film_in_r²SCAN": {"C_Q_MHz": 6.25, "η": 0.17}, "C_Q_MHz": {"r²SCAN": 5.82, "LAK": 5.48, "HSE06": 5.98}, "η": {"r²SCAN": 0.68, "LAK": 0.7, "HSE06": 0.68}}, {"nucleus": "⁷¹Ga of atom 40", "is": "the nearest metal to an H on metal", "neighbours": "O at 1.85, 1.89, 1.94 and 2.00 Å; H at 1.63 Å; nearest metal Ga at 3.09 Å", "from_the_defect_Å": 1.63, "in_the_perfect_film": "O at 1.80, 1.81, 1.89 and 1.90 Å; nearest metal Ga at 3.04 Å", "moved_from_there_Å": 0.33, "in_the_perfect_film_in_r²SCAN": {"C_Q_MHz": 25.4, "η": 0.23}, "C_Q_MHz": {"r²SCAN": 21.9, "LAK": 22.1, "HSE06": 22.5}, "η": {"r²SCAN": 0.76, "LAK": 0.77, "HSE06": 0.77}}], "other_atoms_within_4_Å": {"columns": "the atom (and its neighbours), its distance from the defect in Å, C_Q in MHz in the perfect film in r²SCAN, the same here in r²SCAN, LAK and HSE06, and η here in r²SCAN", "rows": ["Zn 62 (3 O and 1 H, was 4 O) 1.80 20.1 23.3 23.6 23.6 0.85", "O 84 (InGa2) 2.42 5.50 4.39 4.07 4.58 0.21", "O 136 (Ga3) 2.47 6.70 6.91 6.70 7.03 0.29", "O 92 (Ga2Zn2) 2.60 4.51 3.92 3.81 3.96 0.27", "O 125 (InGaZn) 2.62 5.02 5.24 4.87 5.44 0.39", "Ga 33 (4 O) 2.84 24.1 -22.7 -22.9 -23.8 0.87", "O 133 (Ga3) 2.86 4.70 5.58 5.34 5.70 0.29", "Ga 47 (4 O) 2.87 12.7 12.2 12.1 12.5 0.84", "O 146 (InGa2) 2.89 5.60 5.77 5.33 6.01 0.13", "Ga 26 (5 O) 2.98 -13.3 -8.7 -8.7 -9.1 0.89", "O 165 (Ga2Zn) 3.09 5.37 5.66 5.41 5.75 0.53", "Ga 57 (4 O) 3.28 16.6 18.6 18.7 19.6 0.43", "O 153 (Ga2Zn) 3.29 3.88 4.93 4.57 5.15 0.56", "Ga 22 (6 O) 3.44 20.6 18.8 19.1 19.3 0.79", "O 82 (Ga3) 3.48 6.03 6.18 5.87 6.34 0.38", "O 110 (InGa2) 3.68 5.80 5.73 5.40 5.91 0.44", "O 85 (In2Ga2) 3.70 -1.55 -1.72 -1.60 -1.80 0.15", "Ga 55 (5 O, was 4 O) 3.81 -22.5 -20.6 -20.8 -21.3 0.59", "Ga 20 (4 O) 3.82 10.8 18.4 18.3 19.2 0.14", "In 9 (6 O) 3.90 -58 62 61 67 0.52", "O 119 (Ga2Zn) 3.91 5.52 5.92 5.61 6.05 0.21"]}, "run_times": ["r²SCAN ground state, with core levels and field gradients, in VASP, 2 runs (174 to 175 atoms): 623 to 799 s each on 16 vCPUs (AMD EPYC).", "LAK ground state, with core levels and field gradients, in VASP (175 atoms): 697 s on 16 vCPUs (AMD EPYC).", "HSE06 ground state, with core levels and field gradients, in VASP (175 atoms): 3,558 s on 16 vCPUs (AMD EPYC)."]}